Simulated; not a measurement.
{"formula": "Tl2ReF7", "space_group": "C2/c", "property": "orbital make-up of the electronic states", "method": {"name": "r²SCAN, with Löwdin's projections of the states", "program": "our DFT code", "known_error": "In our tests on 61 crystals, our DFT code and VASP agreed within 0.05 eV on a centre and 1 point on a share nine times in ten, but another choice of orbitals often changes a share by 10 to 60% of itself, and typically moves a centre by 0.1 eV, or by 0.3 for an early metal's d and 0.7 for a metal's p."}, "notes": ["Our DFT code projects the states on free atoms' orbitals, made orthogonal by Löwdin's method, and our own script averages over energy, so counts and shares are approximate.", "A shell's centre is the mean energy of the middle 80% of its filled states, over all its element's atoms, and its marks are the means around their 10% and 90% points. Its count includes its share of the bonds, so a formally empty shell has one too.", "What a shell has below the lowest energy that is counted, as in the 2s bands of N, O and F, is left out, so its count can be short.", "Energies are from the valence-band top, and states are counted down to −12 eV, or −17 for Tl 6s. A shell may have gaps between its marks, so its centre is a mean and needn't be a level. Weight in a distant band can pull a mark far out, and the centre too.", "The shares of the highest filled and the lowest empty state are means over any states that are degenerate with them. Those within 0.3 eV can differ, since a flatter band nearby can outweigh that state.", "The rest of the states lies in shells that aren't named, such as most elements' outer s, or in no orbital, as between the atoms. Most metals' empty p shells aren't projected on, so their neighbours' counts and shares take in part of that weight.", "These states are calculated without spin–orbit coupling, which would split Re 5d and Tl 6p.", "The remaining notes are on the crystal's structure and ground state.", "With spin–orbit coupling a gap in r²SCAN is usually too narrow, so it needn't be nearer the real one than the gap without.", "The magnetic orders were compared without spin–orbit coupling, which is strong on Re, and can change which is lowest.", "r²SCAN can choose the wrong magnetic order, or give one to a crystal that really has none."], "caution": "The crystal's structure or ground state is in some doubt; see the notes after the results.", "structure": {"cell": {"a": 14.302, "b": 6.365, "c": 10.134, "beta": 134.69}, "sites": [["Tl", "8f", 0.1613, 0.1939, 0.2428], ["Re", "4e", 0, 0.711, 0.25], ["F", "4e", 0, 0.4048, 0.25], ["F", "8f", 0.079, 0.0386, 0.9097], ["F", "8f", 0.0882, 0.3006, 0.6669], ["F", "8f", 0.1628, 0.378, 0.9931]], "relaxed_in": "r²SCAN", "starting_structure": "a calculated one from the Alexandria database"}, "values": {"filled_shells": {"Tl 6s": {"electrons_per_atom": 1.9, "centre_eV": -3.31, "lower_mark_eV": -6.3, "upper_mark_eV": -2.2}, "Tl 6p": {"electrons_per_atom": 0.4, "centre_eV": -4.89, "lower_mark_eV": -7.1, "upper_mark_eV": -2.1}, "Re 5d": {"electrons_per_atom": 4.0, "centre_eV": -4.9, "lower_mark_eV": -7.4, "upper_mark_eV": -0.1}, "F 2p": {"electrons_per_atom": 5.5, "centre_eV": -4.84, "lower_mark_eV": -7.1, "upper_mark_eV": -3.1}}, "shares_within_0.3_eV_of_the_valence_band_top_percent": {"Re 5d": 61, "F 2p": 34, "Tl 6p": 2, "Tl 6s": 1, "the rest": 2}, "shares_within_0.3_eV_of_the_conduction_band_bottom_percent": {"Re 5d": 75, "F 2p": 20, "Tl 6p": 3, "the rest": 1}, "shares_of_the_highest_filled_state_percent": {"Re 5d": 59, "F 2p": 37, "Tl 6s": 2, "Tl 6p": 1, "the rest": 2}, "shares_of_the_lowest_empty_state_percent": {"Re 5d": 75, "F 2p": 16, "Tl 6p": 8, "the rest": 1}, "other_spins_edge_below_the_valence_band_top_eV": 1.98, "other_spins_edge_above_the_conduction_band_bottom_eV": 0.58, "top_and_bottom_have_opposite_spins": true}, "ground_state": {"method": "r²SCAN", "program": "our DFT code", "energy_above_hull_meV_per_atom": 3, "magnetic_order": "ferromagnetic", "kind_of_order_is_decided_in_this_method": false}, "notes_on_the_results": {"notes": ["The remaining notes are on the crystal's structure and ground state.", "The magnetic order is undecided, since the lowest states are too close to rank with confidence.", "The gap depends on the order: in r²SCAN and on the same k-points, another state, with opposed spins and no net moment, has a gap that is 0.08 eV wider.", "Without a U, the gap in r²SCAN of a compound with moments on an open d shell can be several times too narrow."]}, "run_times": {"this_property": ["Our DFT code, r²SCAN single point with density of states (20 atoms, 5×5×5 k-mesh, 11×11×11 k-mesh for the density of states, spin-polarised): 4.1 min on 16 vCPUs (Intel Xeon)."]}}